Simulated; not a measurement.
{"material": "amorphous Si₇₆Al₁₈B₆ oxide", "family": "silicate glasses and oxynitrides", "design": {"base": "Si", "second": "Al", "second_percent": 18, "third": "B", "third_percent": 6, "fourth": null, "fourth_percent": 0, "nitrogen": 0}, "nominal_atomic_percent": {"Al": 6.25, "B": 2.08, "O": 65.28, "Si": 26.39}, "method": "One cell of this glass, which learned potentials quenched from the melt and DFT then relaxed. One cell's values scatter about the glass's. Springs kept the hot anions from pairing. So fast a quench leaves more disorder than a real glass has, and the composition may really crystallise or unmix. VASP then calculated the cells in r²SCAN+rVV10 at one k-point, without spin. A cell counts as relaxed if no force is over 0.15 eV/Å. A learned potential proposes how the ions follow a strain or a field, and directions in which it slides are pinned. That can leave one cell's modulus a fifth too high. The moduli are Voigt's averages, an upper bound. Neighbours are counted within 1.32 times the cation's usual distance to its three nearest anions, and their means are over the cations. The mean bond length averages each kind of bond's median. The formation energy is from the elements' crystals and molecules, whose runs had their own cutoff and k-meshes, with no correction. The electrons' responses are plain r²SCAN's. The spectrum is of independent electrons on a finer mesh, with the empty bands raised by HSE06's shift. Tauc's line is fitted where α is 30,000 to 200,000 per cm, and no gap is given where it ends well below the cells' lowest transitions. The index is at 633 nm, from ε∞ in a finite field, with that spectrum's dispersion.", "check_against_measurements": {"summary": "Against measurements on dense films and bulk glasses of oxides and oxynitrides, this method's mean error, and its root-mean-square error in a change, were: density 1% low and 5% (45 cases); Young's modulus 18% low and 21% (29 cases); index 1% high and 3% (34 cases); dielectric constant κ 3% low and 37% (76 cases); Tauc gap 13% low and 23% (31 cases, and 1 with no value). Over amorphous materials of all sorts, they were 1% high and 2% for 50 bond lengths, and 1% high and 13% for 53 coordination numbers. No formation energy or thermal conductivity was compared.", "properties": {"density": {"bar": "met", "least_change_taken_as_resolved": "12%"}, "Young's modulus": {"bar": "missed, with an error in a change of 21% (23% among films), against a bar of 11% and 64% for predicting no change", "least_change_taken_as_resolved": "26%"}, "refractive index": {"bar": "missed, with an error in a change of 4.1% among films, against a bar of 3.5% and 19% for predicting no change", "least_change_taken_as_resolved": "7%"}, "dielectric constant κ": {"bar": "missed, with an error in a change of 37% (45% among films), against a bar of 15% and 90% for predicting no change", "least_change_taken_as_resolved": "57%"}, "Tauc gap": {"bar": "missed, with an error in a change of 23%, against a bar of 9% and 39% for predicting no change", "least_change_taken_as_resolved": "26%"}, "mean bond length": {"bar": "missed, with an error in a change of 2.7% among films, against a bar of 2% and 22% for predicting no change", "least_change_taken_as_resolved": "4%"}, "mean coordination number": {"bar": "missed, with an error in a change of 13% (15% among films), against a bar of 10% and 69% for predicting no change", "least_change_taken_as_resolved": "17%"}}}, "atoms_in_the_cell": {"Al": 6, "B": 2, "O": 64, "Si": 26}, "density_g_per_cm3": 2.408, "youngs_modulus_gpa": 85.828, "mean_coordination": 4.0, "mean_bond_length_angstrom": 1.634, "formation_energy_ev_per_atom": -2.959, "static_dielectric_constant": 4.439, "refractive_index": 1.509, "tauc_gap_ev": 6.997, "bulk_modulus_gpa": 51.604, "shear_modulus_gpa": 35.095, "electronic_dielectric_constant": 2.253, "hse06_gap_between_levels_at_gamma_ev": 6.626, "failures": [], "structure_from_the_learned_potential": {"cubic_cell_side_angstrom": 11.034, "positions_angstrom": {"Al": [[5.873, 2.87, 7.637], [1.077, 4.52, 6.774], [2.031, 3.215, 2.78], [1.684, 1.828, 5.292], [5.484, 4.988, 0.669], [4.789, 10.982, 3.357]], "B": [[1.92, 10.456, 4.495], [7.166, 3.058, 10.334]], "O": [[0.61, 2.657, 3.847], [2.896, 3.068, 4.377], [0.396, 8.006, 9.075], [7.107, 4.737, 4.758], [6.025, 4.821, 2.277], [0.915, 7.507, 6.503], [9.479, 9.257, 2.307], [9.59, 2.022, 7.785], [2.783, 0.631, 8.495], [5.658, 8.221, 5.93], [5.186, 1.158, 7.513], [0.035, 4.626, 5.388], [2.198, 4.877, 2.294], [10.537, 8.42, 4.532], [9.239, 0.572, 1.315], [7.899, 8.758, 4.447], [10.827, 9.824, 0.029], [4.557, 5.153, 4.456], [5.442, 9.446, 3.631], [2.057, 9.153, 4.796], [4.867, 0.218, 10.055], [2.879, 10.895, 3.412], [7.081, 2.581, 6.399], [9.309, 4.132, 9.543], [0.337, 6.639, 1.692], [0.368, 5.495, 8.017], [5.191, 6.469, 10.855], [1.562, 6.783, 3.994], [3.158, 8.102, 10.241], [9.466, 7.351, 7.528], [4.876, 9.141, 0.768], [1.332, 2.594, 6.995], [7.888, 6.388, 9.387], [2.51, 3.12, 9.292], [9.174, 5.722, 0.646], [0.986, 0.26, 4.92], [7.298, 2.123, 0.231], [0.538, 10.908, 2.253], [5.406, 0.966, 4.622], [8.978, 8.708, 9.726], [3.121, 0.946, 5.916], [2.715, 4.877, 6.35], [10.539, 10.404, 8.433], [9.057, 6.826, 3.036], [7.064, 4.389, 10.762], [4.628, 9.745, 7.856], [7.291, 2.83, 8.934], [3.138, 5.583, 9.5], [6.212, 6.976, 3.686], [4.774, 7.219, 8.288], [2.556, 10.151, 0.878], [8.623, 4.379, 6.985], [2.267, 1.821, 1.748], [7.017, 10.571, 0.292], [0.493, 1.552, 9.344], [9.1, 3.044, 4.683], [10.208, 4.51, 2.783], [7.038, 8.523, 8.05], [4.992, 0.523, 1.73], [4.96, 3.884, 8.636], [4.332, 3.827, 0.109], [2.808, 7.558, 1.77], [8.915, 0.733, 9.836], [4.674, 3.091, 6.133]], "Si": [[8.11, 0.694, 0.184], [8.454, 5.264, 10.352], [3.31, 8.696, 0.706], [4.317, 0.118, 8.546], [5.398, 10.649, 0.474], [6.005, 5.399, 3.758], [10.504, 9.228, 9.593], [7.947, 3.678, 5.619], [5.509, 8.416, 7.511], [3.743, 4.087, 9.665], [3.684, 4.165, 5.333], [0.039, 7.045, 7.783], [8.319, 7.748, 8.609], [1.815, 1.94, 8.497], [8.778, 3.348, 8.209], [2.083, 0.246, 1.953], [0.986, 7.948, 4.964], [1.793, 6.435, 2.42], [10.152, 0.889, 8.826], [10.477, 3.749, 4.197], [9.961, 5.93, 2.051], [4.609, 1.435, 5.89], [4.099, 6.862, 9.727], [10.284, 10.362, 1.476], [6.292, 8.39, 4.435], [9.217, 8.338, 3.616]]}}, "structure_relaxed_by_dft": {"cubic_cell_side_angstrom": 11.014, "positions_angstrom": {"Al": [[5.864, 2.876, 7.632], [1.066, 4.511, 6.765], [2.034, 3.213, 2.769], [1.679, 1.828, 5.28], [5.477, 4.968, 0.672], [4.778, 10.981, 3.349]], "B": [[1.92, 10.44, 4.493], [7.145, 3.05, 10.316]], "O": [[0.618, 2.652, 3.842], [2.899, 3.062, 4.363], [0.405, 7.983, 9.07], [7.113, 4.762, 4.753], [6.028, 4.796, 2.275], [0.933, 7.479, 6.5], [9.463, 9.241, 2.306], [9.569, 2.013, 7.752], [2.772, 0.624, 8.484], [5.64, 8.186, 5.908], [5.174, 1.162, 7.504], [0.028, 4.623, 5.378], [2.207, 4.87, 2.286], [10.526, 8.416, 4.538], [9.236, 0.586, 1.311], [7.883, 8.742, 4.448], [10.812, 9.816, 0.029], [4.556, 5.148, 4.449], [5.428, 9.446, 3.625], [2.067, 9.138, 4.795], [4.868, 0.206, 10.034], [2.883, 10.886, 3.406], [7.055, 2.591, 6.378], [9.296, 4.112, 9.538], [0.337, 6.632, 1.678], [0.358, 5.469, 8.019], [5.168, 6.452, 10.848], [1.557, 6.771, 3.983], [3.156, 8.101, 10.208], [9.458, 7.344, 7.51], [4.879, 9.116, 0.769], [1.324, 2.59, 6.981], [7.872, 6.369, 9.357], [2.49, 3.111, 9.287], [9.145, 5.72, 0.646], [0.983, 0.264, 4.91], [7.274, 2.11, 0.227], [0.549, 10.869, 2.262], [5.401, 0.981, 4.613], [8.965, 8.687, 9.715], [3.115, 0.944, 5.903], [2.699, 4.877, 6.337], [10.518, 10.374, 8.404], [9.05, 6.811, 3.047], [7.042, 4.382, 10.745], [4.618, 9.724, 7.826], [7.278, 2.827, 8.914], [3.113, 5.573, 9.489], [6.189, 6.975, 3.65], [4.772, 7.194, 8.273], [2.561, 10.136, 0.871], [8.611, 4.379, 6.974], [2.258, 1.823, 1.736], [7.016, 10.536, 0.299], [0.477, 1.545, 9.331], [9.081, 3.036, 4.671], [10.197, 4.498, 2.766], [7.027, 8.509, 8.024], [4.986, 0.531, 1.721], [4.945, 3.87, 8.645], [4.305, 3.818, 0.132], [2.809, 7.544, 1.76], [8.887, 0.729, 9.807], [4.652, 3.096, 6.142]], "Si": [[8.098, 0.69, 0.186], [8.434, 5.252, 10.332], [3.311, 8.681, 0.699], [4.308, 0.112, 8.528], [5.398, 10.625, 0.473], [6.002, 5.398, 3.747], [10.491, 9.209, 9.578], [7.934, 3.683, 5.608], [5.499, 8.393, 7.488], [3.72, 4.077, 9.666], [3.673, 4.167, 5.323], [0.047, 7.024, 7.778], [8.305, 7.735, 8.59], [1.801, 1.932, 8.484], [8.766, 3.341, 8.195], [2.086, 0.247, 1.948], [0.994, 7.932, 4.963], [1.794, 6.427, 2.409], [10.122, 0.878, 8.797], [10.459, 3.74, 4.184], [9.943, 5.922, 2.044], [4.602, 1.442, 5.883], [4.086, 6.847, 9.709], [10.27, 10.347, 1.479], [6.277, 8.38, 4.417], [9.206, 8.327, 3.62]]}}, "run_times": ["melt and quench on the learned potential PET-MAD-S 1.6 (with VASP's single points, to correct its pressure), 6 runs (98 atoms): 5,782 to 10,443 s each on 4 vCPUs (AMD EPYC).", "r²SCAN+rVV10 relaxation in VASP, 6 runs (98 atoms): 225 to 1,496 s each on 16 vCPUs (AMD EPYC, Intel Xeon).", "r²SCAN response to a field in VASP, 4 runs (98 atoms): 878 to 1,604 s each on 16 vCPUs (AMD EPYC, Intel Xeon).", "r²SCAN+rVV10 force constants in VASP, 4 runs (98 atoms): 401 to 1,010 s each on 16 vCPUs (AMD EPYC, Intel Xeon).", "r²SCAN+rVV10 elastic constants in VASP, 6 runs (98 atoms): 596 to 1,481 s each on 16 vCPUs (AMD EPYC).", "HSE06 levels in VASP, 4 runs (98 atoms): 117 to 183 s each on 16 vCPUs (AMD EPYC).", "r²SCAN optical spectrum in VASP, 4 runs (98 atoms): 370 to 722 s each on 16 vCPUs (AMD EPYC, Intel Xeon).", "r²SCAN response to a field in VASP (again, by damped steps, as the Born charges had missed their sum rule) (98 atoms): 1,934 s on 16 vCPUs (AMD EPYC)."]}